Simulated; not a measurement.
{"formula": "Na2HgGeS4", "space_group": "I-4", "property": "relaxed structure and formation energy", "method": {"name": "r²SCAN+rVV10", "program": "dft"}, "notes": ["The values with spin–orbit coupling rest on a further run, with no atom moved. All the others leave it out.", "The hull is built from a list of measured and predicted phases of these elements, in the same method. Most of those were relaxed by a learned potential and then loosely by DFT, which in a few left the potential's cell as it was.", "A label such as Na1 counts that element's sites, in the structure's order.", "Our list of phases has no other structure of this formula, so none was compared.", "The gap in r²SCAN+rVV10 is typically 20 to 30% too narrow, by our tests."], "structure": {"cell": {"a": 6.429, "c": 9.467}, "sites": [["Na", "2a", 0, 0, 0], ["Na", "2c", 0, 0.5, 0.25], ["Hg", "2b", 0, 0, 0.5], ["Ge", "2d", 0, 0.5, 0.75], ["S", "8g", 0.2008, 0.2819, 0.6304]], "relaxed_in": "r²SCAN+rVV10", "before_relaxation": {"source": "a calculated one, made by putting other elements into a structure from the Materials Project or the Crystallography Open Database and relaxing it with the learned potential PET-OMat", "space_group": "C2", "cell": {"a": 8.867, "b": 10.308, "c": 6.339, "beta": 134.07}, "sites": [["Na", "2a", 0, 0, 0], ["Na", "2b", 0, 0.253, 0.5], ["Hg", "2a", 0, 0.4977, 0], ["Ge", "2b", 0, 0.7451, 0.5], ["S", "4c", 0.2023, 0.6271, 0.4799], ["S", "4c", 0.2173, 0.8601, 0.9174]]}}, "values": {"formation_energy_eV_per_atom": -0.779, "energy_above_hull_meV_per_atom": 31, "cohesive_energy_eV_per_atom": 3.2, "band_gap_eV": 2.33, "gap_is_direct": true, "least_direct_gap_eV": 2.33, "density_g_per_cm3": 3.8, "volume_Å3_per_atom": 24.45, "magnetic_order": "none", "formation_energy_with_spin_orbit_eV_per_atom": -0.782, "band_gap_with_spin_orbit_eV": 2.32, "least_direct_gap_with_spin_orbit_eV": 2.32, "dimensions_of_bonding": 3, "is_polar": false, "nearest_neighbours_Å": {"Ge–S": 2.22, "Hg–S": 2.54, "Na–S": 2.68}, "neighbours": {"Na1": "4 S at 2.68 Å [NaS₄ tetrahedron, angles 102 to 125°]", "Na2": "4 S at 2.88 Å [NaS₄, with angles of 99 and 134°]", "Hg": "4 S at 2.54 Å [HgS₄ tetrahedron, angles 104 to 122°]", "Ge": "4 S at 2.22 Å [GeS₄ tetrahedron, angles 105 to 119°]", "S": "1 Ge at 2.22 Å, 1 Hg at 2.54 Å and 2 Na at 2.68 and 2.88 Å"}, "shortest_distances_of_other_pairs_Å": {"Na–Na": 3.99, "Na–Hg": 3.99, "Na–Ge": 3.99, "Hg–Ge": 3.99}, "lowest_mixture_of_other_formulas": [{"formula": "Na2GeS3", "space_group": "P2_1/c", "share_of_atoms": 0.75, "formation_energy_eV_per_atom": -1.0, "structure_is_from": "the Materials Project"}, {"formula": "HgS", "space_group": "P3_221", "share_of_atoms": 0.25, "formation_energy_eV_per_atom": -0.242, "structure_is_from": "the Materials Project"}], "energy_above_that_mixture_meV_per_atom": 31}, "notes_on_the_results": {"notes": ["DFT reaches this structure both by itself and after a learned potential has taken the relaxation's first steps. No distortion of lower symmetry was looked for, except any that an order of spins or orbitals brings, so the crystal may be unstable against one.", "The crystal's relaxation began in space group C2 with 8 atoms in the primitive cell, and ended within 0.03 Å of the higher symmetry of space group I-4.", "Through its 4 S, each Na shares corners with 4 Na (Na–S–Na 92°), 4 Hg and 4 Ge. Through its 4 S, Hg shares corners with 8 Na and 4 Ge. Through its 4 S, Ge shares corners with 8 Na and 4 Hg.", "The formation energy is relative to bcc Na, solid Hg, diamond Ge and orthorhombic S₈.", "No moments survive from a start with parallel spins.", "The band gap is direct, at Γ."], "on_the_method": {"known_error": "On compounds with a large volume per atom in our tests, it missed measured formation enthalpies by 0.06 eV per atom and volumes by 1.7% on average. Its competing phases and elements may have used any of our builds. Put on one zero, their energies agreed within 0.13 meV per atom in nine of ten, but about one magnetic run in fifty ended in another state."}}, "run_times": {"relaxation_and_ground_state": ["r²SCAN+rVV10 single point, 3 runs (8 atoms): from 8 s (3×3×3 k-mesh) to 17 s (48 k-points, spin-polarised) on 4 vCPUs (Intel Xeon), summing to 42 s.", "r²SCAN+rVV10 relaxation, 4 runs (8 atoms): from 9 s (3×3×3 k-mesh, 2 steps) to 25 s (48 k-points, 8 steps) on 4 vCPUs (Intel Xeon), summing to 74 s.", "r²SCAN+rVV10 relaxation (8 atoms, 192 k-points, 2 steps): 5 s on 16 vCPUs (AMD EPYC).", "r²SCAN+rVV10 single point with band energies (8 atoms, 48 k-points, bands at 128 k-points): 9 s on 16 vCPUs (Intel Xeon).", "r²SCAN+rVV10 single point with band energies (8 atoms, 48 k-points, bands at 26 k-points): 16 s on 4 vCPUs (Intel Xeon).", "r²SCAN+rVV10+SOC single point with band energies (8 atoms, 3×3×3 k-mesh, bands at 10 k-points): 7 s on 16 vCPUs (Intel Xeon).", "Together these used 14 vCPU-minutes."]}}